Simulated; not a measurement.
{"formula": "BaIrIn", "space_group": "P2_1/c", "property": "Mössbauer parameters", "of": {"nucleus": "193Ir"}, "method": {"name": "r²SCAN", "program": "dft", "known_error": "These runs use's own PAW data, which differ from the ground state's."}, "notes": ["Spin–orbit coupling is left out, which can move the gradients at and beside Ir and In. In our tests it moved some heavy elements' by next to nothing, and Bi's in Bi₂Se₃ by over half."], "structure": {"cell": {"a": 7.161, "b": 6.791, "c": 9.26, "beta": 127.18}, "sites": [["Ba", "4e", 0.1886, 0.1333, 0.4053], ["Ir", "4e", 0.3718, 0.6059, 0.3544], ["In", "4e", 0.3168, 0.6499, 0.6164]], "relaxed_in": "r²SCAN", "starting_structure": "a calculated one from the Alexandria database"}, "values": {"sites": {"Ir": {"isomer_shift_mm_per_s": 0.84, "quadrupole_splitting_mm_per_s": 3.96, "Vzz_1e21_V_per_m2": 24.2, "asymmetry": 0.61, "Vzz_axis": "at 77° to its shortest bond (to Ir)"}}}, "ground_state": {"method": "r²SCAN", "program": "dft", "energy_above_hull_meV_per_atom": 96, "magnetic_order": "none"}, "notes_on_the_results": {"notes": ["The parameters are for atoms at rest. Velocities are for the γ ray of 73 keV. The splitting has the sign of eQVzz, for the ground level's tabulated quadrupole moment Q of +751 mb (Stone, IAEA, INDC(NDS)-0833, 2021).", "By Löwdin's projections in the DFT code, Ir's d orbitals hold 8.21 electrons, and dxy + dx²−y² − (dxz + dyz)/2 − dz² is −0.20, with z along the axis of Vzz. These counts move charge from anions to cations, so they compare only between sites with like neighbours, and to about 0.03 electron. A positive imbalance makes Vzz more positive, but uneven p orbitals, which aren't counted, often outweigh it.", "The isomer shift is against Ir metal, from the density at the nucleus by a straight line that is fitted to the measured shifts of 7 sites. So few sites make the known error itself unsure, and five of them are complex ions, which we calculated in salts of our own choice.", "The remaining notes are on the crystal's structure and ground state.", "Another structure of this formula, one from Alexandria in space group C2/m, lies 14 meV per atom below the crystal."]}, "run_times": {"this_property": ["r²SCAN single point with electric field gradients (12 atoms, 540 k-points): 91 s on 4 vCPUs (Intel Xeon).", "r²SCAN single point with electric field gradients on a coarser k-mesh as a check (12 atoms, 240 k-points): 1.9 min on 4 vCPUs (Intel Xeon).", "r²SCAN single point (12 atoms, 240 k-points): 25 s on 16 vCPUs (Intel Xeon).", "Together these used 20 vCPU-minutes."]}}